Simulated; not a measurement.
{"formula": "Cd4SeS3", "space_group": "Pmn2_1", "property": "point defect", "of": {"defect": "Li on Cd's site", "site": ["Cd", "2a", 0, 0.163, 0]}, "method": {"name": "r²SCAN+rVV10 supercell at one k-point, searched from several starting structures in PBEsol, corrected for its size, and set against HSE06's band edges", "program": "VASP 6.6.1, with our DFT code for the band edges and the permittivity, and pydefect 0.10.1 for the correction", "known_error": "Twenty-four acceptors' levels were 0.26 eV from measured ones on average, and mostly too deep, and localised holes were up to 0.8 eV too deep; formation energies were 0.5 eV off for Schottky and Frenkel pairs, nearly all in halides, and a like calculation of neutral oxygen vacancies was 0.8 eV off."}, "notes": ["Only the nearest neighbours are listed, so longer bonds may be left out.", "The remaining notes are on the crystal's structure and ground state.", "The gap in r²SCAN+rVV10 is typically 20 to 30% too narrow, by our tests."], "caution": "Some of these results are doubtful; see the notes after them.", "structure": {"cell": {"a": 8.371, "b": 7.25, "c": 6.812}, "sites": [["Cd", "2a", 0, 0.163, 0], ["Cd", "2a", 0, 0.8217, 0.4838], ["Cd", "4b", 0.2439, 0.6624, 0.9828], ["Se", "2a", 0, 0.1649, 0.6116], ["S", "2a", 0, 0.8295, 0.1113], ["S", "4b", 0.2491, 0.3342, 0.1104]], "relaxed_in": "r²SCAN+rVV10", "starting_structure": "a calculated one from the Alexandria database"}, "values": {"host_band_gap_eV": 2.04, "stable_charges": [0, -1], "further_charges_may_be_stable": true, "transition_levels": [{"charges": "0/-1", "above_valence_band_eV": 0.32, "below_conduction_band_eV": 1.72, "kind": "hole localised at the defect"}], "formation_energy_with_fermi_level_at_valence_band_top_eV": {"+1": 1.32, "0": 1.14, "-1": 1.46}, "formation_energy_with_fermi_level_in_mid_gap_eV": 0.44, "growth_for_these_energies": {"favours_the_defect": "most", "chemical_potentials_from_elements_at_0_K_eV": {"Li": -2.21, "Cd": -1.45}, "in_equilibrium_with": ["elemental Se", "solid CdS from the Materials Project", "solid CdSe from the Materials Project", "solid Li₂S from the Materials Project"]}, "unpaired_electrons": {"0": 1, "-1": 0}, "capture_of_a_carrier": {"charge_before": 0, "captures": "electron", "zero_phonon_line_eV": 1.72, "relaxation_energy_eV": 0.63, "mean_phonon_energy_meV": 19, "huang_rhys_factor": 33.3, "classical_barrier_to_nonradiative_capture_eV": 0.48, "emission_peak_if_radiative_eV": 1.09, "emission_width_at_300_K_eV": 0.43}}, "ground_state": {"method": "r²SCAN+rVV10", "program": "our DFT code", "energy_above_hull_meV_per_atom": 2, "magnetic_order": "none"}, "notes_on_the_results": {"notes": ["Charges from +1 to −1 were calculated, in a supercell of 48 atoms whose images lie 9.9 Å apart. There, at one mean-value k-point, away from Γ, VASP relaxed twelve defect structures with PBEsol, and then, with r²SCAN+rVV10, the best at each charge that the defect held. A relaxation stops, often at its first step in the second functional, once it is predicted to gain under 4 meV more in the first or 8 meV in the second, and that gain is counted. One that runs out of steps may have up to 50 meV left. The size correction (after Kumagai and Oba) uses a static permittivity of 8.8 to 9.4 by axis. Of three sites it is on the one that is lowest at a charge of −1, by 0.01 and 0.01 eV in PBEsol. Its other charges were started only there, and on another site its levels may differ.", "Aligned by the mean electrostatic potential, HSE06's valence-band top lies 0.34 eV below r²SCAN+rVV10's, and its conduction-band bottom 0.26 eV above r²SCAN+rVV10's, whose gap is 1.45 eV with the supercell's settings. Unless it is said below, a deep level stays put while those edges move, so its depth changes by that edge's shift.", "At the level (0/−1) the hole is localised on a single Se (one with 3 Cd and 1 Li neighbours). Its energy is taken from the orbital that it empties, in the distorted cell with that orbital filled, since r²SCAN would spread it out, and moves with the valence-band top from r²SCAN to HSE06. It isn't known whether the defect can turn positive, since no starting structure put a second hole into the first one's distortion.", "At a charge of −1, it has 3 S at 2.45 Å and 1 Se at 2.57 Å, where Cd had 3 S at 2.54 Å and 1 Se at 2.65 Å. At a charge of 0 the defect has the localised hole. 71% of its orbital is on one Se. The Se's bond to Li, of 2.57 Å, lengthens by 0.67 Å, and its 3 bonds to Cd, of 2.61 Å, lengthen by 0.08 Å. The Se moves 0.44 Å relative to those neighbours.", "At a charge of +1 it or the atoms near it can rearrange, but the best such structure that was found misses being stable by 0.18 eV where it comes nearest: it has 3 S at 2.29 to 2.40 Å and 1 Se at 2.43 Å, where Cd had 3 S at 2.54 Å and 1 Se at 2.65 Å, and lies 0.4 Å off the site, and 2 S atoms have moved 1.1 Å off their sites, and two S have formed a bond of 2.12 Å.", "These energies put the crystal 2 meV per atom above its competing phases of other formulas, which is within the functional's error, so it is taken as level with them, which narrows the chemical potentials' range or fixes them.", "At a charge of 0 the defect can capture an electron from the conduction-band bottom, which frees 1.72 eV. The atoms then move, by 5.4 amu^½ Å in mass-weighted distance, and give 0.63 eV to phonons, so the emission peaks at 1.09 eV. Of that relaxation, 0.10 eV is the correction for the cell's size, mostly for the ions' polarisation beyond it. The motion and its forces are only those within the cell. By the forces that set off that motion, the phonons' mean energy is 19 meV, and so the Huang–Rhys factor is 33. That makes the band 0.26 eV wide at half its height in the cold, and 0.43 eV at 300 K. The two states' parabolas cross 0.48 eV up, which is the classical barrier to capture without light. Any error in HSE06's gap passes into these energies. Stiff modes rule the phonons' mean energy, so the Huang–Rhys factor is a lower bound. In our tests in GaN, this method's emission peaks were 0.15 to 0.9 eV too low.", "With the Fermi level less than 0.58 eV below the conduction-band bottom its energy is below zero, so it would form until it had pushed the Fermi level back."]}, "run_times": {"this_property": ["Our DFT code, r²SCAN single point, 2 runs (16 atoms): 15 s (24 k-points) and 40 s (96 k-points) on 4 vCPUs (AMD EPYC).", "Our DFT code, r²SCAN single point with band energies (16 atoms, 24 k-points, bands at 72 k-points): 18 s on 16 vCPUs (AMD EPYC).", "Our DFT code, r²SCAN single point with band energies (16 atoms, 24 k-points, bands at 5 k-points): 21 s on 4 vCPUs (AMD EPYC).", "Our DFT code, HSE06 single point (16 atoms, 36 k-points): 2.8 min on 16 vCPUs (AMD EPYC).", "Our DFT code, r²SCAN single point with band energies (16 atoms, 54 k-points, bands at 4 k-points): 33 s on 4 vCPUs (Intel Xeon Platinum 8259CL).", "Our DFT code, r²SCAN DFPT Γ-point phonons, permittivity and Born charges with their ground state (16 atoms, 36 k-points, 100-point k-mesh for the density and further k-points of its own for the field's response): 7.2 min on 4 vCPUs (Intel Xeon 6975P-C).", "pydefect, finite-size charge corrections, 18 runs: 2 to 3 s each on 4 vCPUs, summing to 37 s.", "Its runs, timed or not, include those on the perfect crystal, and any on an element, but not those behind its hull of competing phases."]}}